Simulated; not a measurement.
{"formula": "K2TlAlF6", "space_group": "R-3", "property": "refractive index and optical absorption", "method": {"name": "r²SCAN by independent particles, moved to HSE06's gap, without excitons, local fields, phonons or spin–orbit coupling", "program": "dft", "known_error": "In our tests on 54 crystals with direct gaps over 1.2 eV, it missed the refractive index measured below the gap by 3% on average, while Abbe numbers were about a quarter too high, and absorption near the edge was often only half the measured."}, "notes": ["If p, d or f levels of Tl form a band edge, spin–orbit coupling mixes them, which can shrink the spread between polarisations.", "The onsets share the error of HSE06's gap. In our tests on ten halides of Tl or Pb, HSE06 without spin–orbit coupling missed the measured gap by 0.3 eV on average, either way.", "In our tests on five halides of Tl or Pb, HSE06's gap with the coupling was 0.4 to 1.0 eV narrower than the measured one.", "Coordinates of k are in the reciprocal axes of the conventional cell.", "The remaining notes are on the crystal's structure and ground state.", "Without spin–orbit coupling, the gap in r²SCAN of a halide of Tl or Pb is typically about 10% too narrow.", "With spin–orbit coupling a gap in r²SCAN is usually too narrow, so it needn't be nearer the real one than the gap without."], "caution": "Some of these results are doubtful; see the notes after them.", "values": {"refractive_index_at_long_wavelengths": 1.53, "electronic_permittivity": 2.33, "refractive_index_at_589_nm": 1.54, "birefringence_at_long_wavelengths": 0.0, "birefringence_at_589_nm": 0.001, "abbe_number": 47, "onset_of_direct_absorption_at_1_per_μm_eV": 6.36, "onset_above_band_gap_eV": 0.06, "onset_of_direct_absorption_at_10_per_μm_eV": 6.54, "direct_absorption_at_589_nm_per_μm": 0, "efficiency_of_an_ideal_solar_cell_0.5_μm_thick_by_direct_absorption_percent": 0.0}, "structure": {"cell": {"a": 6.302, "c": 14.362}, "sites": [["K", "6c", 0, 0, 0.2615], ["Tl", "3a", 0, 0, 0], ["Al", "3b", 0, 0, 0.5], ["F", "18f", 0.0345, 0.2508, 0.5733]], "relaxed_in": "r²SCAN", "starting_structure": "a calculated one from the Alexandria database"}, "ground_state": {"method": "r²SCAN", "program": "dft", "energy_above_hull_meV_per_atom": 29, "magnetic_order": "none"}, "notes_on_the_results": {"notes": ["Every transition is moved up by 0.78 eV, which makes the least direct gap 6.36 eV, as in HSE06. The band gap in HSE06 is 6.29 eV, and without phonons nothing is absorbed between the two.", "The transition across r²SCAN's least direct gap, at the zone-boundary point k = (0, 0, 1.5), is allowed: its Kane energy 2|p|²/m is 1.80 eV, as a mean over polarisations (0.00 across c and 5.4 along c).", "Some polarisation reaches 1 per μm at 6.36 eV, and at 6.61 eV all of them do, a spread of 0.25 eV. By axis, it is first reached at 6.61 eV across c and 6.36 eV along c.", "Up to 13 eV, the mean ε₂, smoothed by 0.1 eV, has 6 peaks, of which the lowest in energy and the most prominent are 2.8 at 6.8 eV, 4.0 at 7.8 eV, 1.4 at 9.2 eV and 1.2 at 9.7 eV.", "Spin–orbit coupling, which is left out, narrows the least direct gap by 0.27 eV, and may move the onsets by as much."]}, "run_times": {"this_property": ["HSE06 single point with band energies (10 atoms, 3×3×3 k-mesh, bands at 4 k-points): 7 s on 16 vCPUs (Intel Xeon).", "r²SCAN single point with independent-particle optics (10 atoms, 98 k-points, 75 bands, k·p interpolation between the k-points): 33 s on 4 vCPUs (Intel Xeon).", "r²SCAN single point with independent-particle optics (10 atoms, 98 k-points, 1 k-point for the optics, 23 empty bands): 11 s on 4 vCPUs (Intel Xeon).", "Together these used 4.8 vCPU-minutes."]}}